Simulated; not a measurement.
{"material": "amorphous SiO₂/largely crystalline HfO₂ with an oxide layer of 75% Sc and 25% In", "family": "dipole layers between amorphous silica and largely crystalline hafnia", "design": {"dopant": "Sc", "codopant": "In", "share": 25}, "added_cations_1e14_per_cm2": {"In": 1.81, "Sc": 5.44}, "method": "Learned potentials made this structure. NEP89 quenched the two films, and PET-MAD relaxed them, and then, with every mass set to 25 u, melted the middle of the stack at 5000 K, held it at 3200 K for 4.5 ps, cooled it to 1400 K in 9 ps and then to 100 K, and relaxed it. r²SCAN at 500 eV (PAW, Γ point, dipole correction) then relaxed it for up to 12 steps, towards 0.12 eV/Å. Atoms tagged 0 stayed where the potentials put them, and those tagged 2 moved as one body. The undoped stacks' and crystalline oxides' values were calculated beforehand in the DFT code, with the same PAW files. A threshold shift is the vacuum step of a blank, which is the same stack with a layer of HfO₂, less this stack's.", "check_against_measurements": "This method missed its check: for six elements, differences between mean shifts were 0.32 V off, where 0.25 was allowed and predicting no change gives 0.44. That supports a large change's direction, and not its size. The other quantities are unchecked. No measured shift was compared for In. Measured with Sc alone, in other stacks: −0.05 V for a whole film of its oxide, with fixed charge taken out (Adachi et al., ECS Transactions 11(4), 157, 2007).", "limits": "There is no silicon channel, gate metal or fixed charge, and the layer was put at the interface by hand. The potentials have no explicit long-range electrostatics. PET-MAD's energies favour large dipoles more than r²SCAN's do, so it probably exaggerates differences between layers. The slab's free faces can set its gap. The melt's height is fixed by an assumed volume for each oxide, which the added thickness mostly repeats.", "note": "This is one small glass. Its step scatters from glass to glass by 0.6 to 1.2 V, depending on the layer, so only the mean of many is a prediction. A state's shares are as the DFT code divides it among the atoms, and another division would give other shares.", "zero_of_the_shifts": "The blank only adds HfO₂ to HfO₂, which should shift nothing, yet its vacuum step lies 0.26 ± 0.05 V from that of the stack with no layer, for an unknown cause. So the zero of these shifts is unsure by about that much, and those from the blank were mostly more negative than the measured ones. This layer's mean shift is negative from the blank and positive from the stack with no layer, so the calculation doesn't show which way it moves a threshold.", "threshold_shift_of_all_cells_V": {"mean": -0.006, "standard_error": 0.071, "cells": 124, "mean_from_the_stack_with_no_layer": 0.261}, "r2SCAN": {"vacuum_step_hafnia_less_silica_eV": -1.713, "slab_gap_eV": 3.504, "highest_filled_state_shares": {"O": 0.93, "Si": 0.02, "Hf": 0.0, "Sc": 0.05, "In": 0.0}, "lowest_empty_state_shares": {"O": 0.5, "Si": 0.02, "Hf": 0.19, "Sc": 0.07, "In": 0.22}, "threshold_shift_V": 0.069, "largest_force_left_eV_per_angstrom": 0.608, "dopants": {"In": {"effective_coordination_number": 5.27, "oxygen_bond_angstrom": 2.16, "share_of_its_oxygens_on_Si": 0.2, "share_of_its_oxygens_on_Hf": 0.7}, "Sc": {"effective_coordination_number": 5.14, "oxygen_bond_angstrom": 2.092, "share_of_its_oxygens_on_Si": 0.36, "share_of_its_oxygens_on_Hf": 0.68}}, "Si_O_Si_bridges": 43, "oxygens_on_one_Si": 10, "O_O_bonds": 0}, "structure_from_the_learned_potentials": {"cell_angstrom": [10.5, 10.5, 29.0], "elements": "O O O O O O Si Si Si O O O Si O Si Si Si Si O O O O O Si O O O Si O O Si O O O Si O O O Si O O Si O O O O O Si Si O Si O O O O O Si O O Si O Si O Si Si Si O O Si O O O O Hf Hf O Hf Hf O O Hf O O O Hf O O O O O O O Hf O Hf O O O O O Hf Hf O O O Hf Hf Hf O Hf O Hf O O O Hf O Hf O O O O O Hf O O O O O Hf O O Hf O Hf O O O Hf O O Hf Hf O Sc O Sc O O In O O O Sc Sc O O Sc O In O O O Sc", "tags": "11001100000011010001100001110101101101101100000100001011100001010101011112222112122221212122212121222122211211112112121221211112221211111111221211111111111111111111", "positions_angstrom": [[2.043, 3.658, 15.442], [3.343, 5.071, 10.63], [2.245, 6.961, 6.088], [9.739, 0.756, 5.302], [0.156, 1.199, 10.854], [6.746, 10.116, 10.533], [4.377, 3.445, 6.87], [8.325, 4.834, 6.65], [2.793, 5.748, 7.017], [3.972, 4.904, 6.237], [1.731, 2.239, 8.94], [9.006, 8.667, 5.629], [7.469, 6.398, 12.923], [6.266, 6.893, 11.997], [6.05, 4.673, 8.878], [5.595, 10.469, 11.668], [5.438, 9.182, 6.706], [8.047, 7.608, 6.427], [8.058, 1.578, 7.072], [2.055, 2.954, 11.381], [3.989, 7.563, 10.889], [2.16, 9.079, 7.839], [0.265, 2.458, 6.878], [9.608, 6.411, 8.661], [4.755, 3.789, 8.43], [7.3, 4.162, 9.934], [2.418, 4.775, 13.1], [0.578, 10.227, 11.428], [3.973, 8.956, 6.031], [4.059, 1.816, 14.286], [6.451, 1.424, 6.95], [4.471, 0.29, 10.486], [1.53, 6.218, 14.935], [10.213, 9.863, 7.509], [8.714, 4.607, 10.667], [10.023, 3.609, 10.47], [1.187, 9.284, 5.431], [5.538, 6.036, 9.506], [3.154, 4.041, 11.866], [9.506, 5.06, 7.763], [9.274, 6.057, 10.177], [1.403, 4.717, 14.351], [5.422, 9.258, 8.349], [1.712, 4.614, 7.488], [3.032, 2.526, 6.756], [6.487, 8.022, 6.3], [5.645, 2.652, 6.238], [3.978, 6.333, 9.827], [9.346, 2.083, 6.212], [3.34, 6.514, 8.329], [2.411, 8.58, 6.303], [6.914, 4.845, 7.497], [6.004, 1.225, 12.556], [8.411, 7.38, 8.036], [0.67, 9.358, 10.025], [6.62, 2.84, 14.408], [0.849, 2.542, 10.37], [0.404, 7.352, 8.432], [8.251, 6.157, 5.713], [1.647, 2.975, 7.511], [6.047, 0.08, 6.146], [4.84, 7.672, 12.294], [5.942, 1.275, 8.483], [5.331, 2.407, 13.434], [10.173, 9.781, 5.888], [5.632, 10.474, 9.368], [8.738, 3.546, 5.728], [8.951, 3.081, 16.199], [0.667, 8.96, 8.453], [4.617, 3.495, 12.397], [4.122, 7.115, 13.585], [9.927, 9.724, 12.451], [8.855, 5.645, 16.035], [2.025, 4.378, 22.166], [9.022, 4.372, 22.172], [0.273, 0.236, 21.874], [0.279, 6.961, 23.267], [7.081, 7.926, 19.468], [5.53, 9.278, 20.033], [7.276, 5.487, 21.887], [0.436, 2.428, 16.108], [7.276, 0.238, 21.881], [5.528, 5.818, 23.698], [0.258, 2.958, 21.683], [3.775, 1.708, 23.267], [6.999, 5.632, 14.288], [2.023, 0.568, 23.684], [8.19, 7.647, 13.717], [5.522, 3.006, 23.652], [2.722, 6.792, 17.18], [2.034, 8.261, 23.63], [3.792, 8.21, 21.679], [0.27, 1.71, 23.266], [7.622, 6.299, 18.387], [3.783, 6.963, 23.267], [10.474, 6.339, 18.45], [9.029, 8.259, 23.644], [7.084, 9.119, 17.864], [2.029, 5.822, 23.69], [2.017, 3.008, 23.633], [5.529, 9.623, 22.163], [0.413, 7.979, 19.624], [9.025, 0.563, 23.692], [3.778, 0.238, 21.872], [5.533, 8.26, 23.642], [7.128, 2.777, 19.575], [8.972, 10.083, 17.555], [5.528, 4.372, 22.175], [1.944, 9.402, 20.005], [3.787, 2.917, 19.671], [2.181, 4.215, 20.099], [5.617, 5.3, 17.811], [5.52, 0.563, 23.69], [0.499, 3.998, 17.622], [3.694, 4.161, 18.056], [7.272, 1.709, 23.274], [5.406, 1.603, 19.689], [9.024, 9.622, 22.165], [5.318, 1.532, 16.878], [9.032, 5.816, 23.696], [3.783, 2.959, 21.686], [0.526, 9.044, 17.895], [3.78, 5.485, 21.882], [1.932, 0.169, 18.038], [7.694, 1.164, 18.335], [5.609, 4.182, 19.948], [4.809, 4.578, 15.964], [9.016, 3.006, 23.65], [7.271, 2.956, 21.689], [2.027, 9.627, 22.159], [8.997, 8.897, 19.737], [0.275, 5.484, 21.881], [3.722, 8.19, 19.517], [2.154, 6.866, 19.741], [9.094, 4.769, 17.932], [8.779, 4.01, 19.807], [2.328, 1.276, 16.383], [8.343, 0.333, 15.792], [1.892, 5.261, 18.438], [5.192, 6.851, 19.157], [0.273, 8.209, 21.681], [7.281, 6.963, 23.274], [7.674, 7.156, 15.679], [7.282, 8.208, 21.684], [8.446, 4.196, 14.525], [5.175, 9.239, 12.608], [7.21, 1.961, 16.297], [1.935, 10.388, 12.321], [8.318, 5.076, 12.252], [3.883, 6.365, 15.408], [7.038, 3.803, 17.738], [3.744, 9.603, 18.043], [5.815, 6.883, 16.433], [2.166, 0.406, 14.177], [5.608, 0.135, 18.331], [2.506, 1.541, 19.226], [0.001, 1.005, 17.566], [9.773, 9.903, 14.364], [10.415, 4.132, 14.167], [0.848, 7.679, 16.219], [0.326, 1.226, 14.492], [9.255, 8.452, 16.123], [1.187, 9.326, 15.003], [3.867, 2.763, 16.095]]}, "structure_after_r2SCAN": {"cell_angstrom": [10.5, 10.5, 29.0], "elements": "O O O O O O Si Si Si O O O Si O Si Si Si Si O O O O O Si O O O Si O O Si O O O Si O O O Si O O Si O O O O O Si Si O Si O O O O O Si O O Si O Si O Si Si Si O O Si O O O O Hf Hf O Hf Hf O O Hf O O O Hf O O O O O O O Hf O Hf O O O O O Hf Hf O O O Hf Hf Hf O Hf O Hf O O O Hf O Hf O O O O O Hf O O O O O Hf O O Hf O Hf O O O Hf O O Hf Hf O Sc O Sc O O In O O O Sc Sc O O Sc O In O O O Sc", "tags": "11001100000011010001100001110101101101101100000100001011100001010101011112222112122221212122212121222122211211112112121221211112221211111111221211111111111111111111", "positions_angstrom": [[1.731, 2.876, 15.109], [3.312, 5.085, 10.67], [2.245, 6.961, 6.088], [9.739, 0.756, 5.302], [0.126, 1.184, 10.891], [6.752, 10.009, 10.482], [4.377, 3.445, 6.87], [8.325, 4.834, 6.65], [2.793, 5.748, 7.017], [3.972, 4.904, 6.237], [1.731, 2.239, 8.94], [9.006, 8.667, 5.629], [7.291, 6.235, 12.922], [5.987, 6.683, 12.113], [6.05, 4.673, 8.878], [5.618, 10.369, 11.621], [5.438, 9.182, 6.706], [8.047, 7.608, 6.427], [8.058, 1.578, 7.072], [1.998, 2.978, 11.382], [3.898, 7.578, 10.871], [2.16, 9.079, 7.839], [0.265, 2.458, 6.878], [9.608, 6.411, 8.661], [4.755, 3.789, 8.43], [7.282, 4.117, 9.896], [2.554, 4.609, 13.246], [0.406, 10.149, 11.373], [3.973, 8.956, 6.031], [4.118, 1.606, 14.026], [6.451, 1.424, 6.95], [4.476, 0.242, 10.479], [1.523, 5.446, 15.368], [10.213, 9.863, 7.509], [8.689, 4.564, 10.62], [9.986, 3.564, 10.416], [1.187, 9.284, 5.431], [5.524, 6.024, 9.531], [3.175, 3.982, 11.846], [9.506, 5.06, 7.763], [9.257, 6.024, 10.17], [1.322, 4.217, 14.266], [5.422, 9.258, 8.349], [1.712, 4.614, 7.488], [3.032, 2.526, 6.756], [6.487, 8.022, 6.3], [5.645, 2.652, 6.238], [3.957, 6.33, 9.831], [9.346, 2.083, 6.212], [3.34, 6.514, 8.329], [2.411, 8.58, 6.303], [6.914, 4.845, 7.497], [6.12, 1.159, 12.399], [8.411, 7.38, 8.036], [0.59, 9.351, 9.979], [6.64, 2.694, 14.233], [0.821, 2.511, 10.36], [0.404, 7.352, 8.432], [8.251, 6.157, 5.713], [1.647, 2.975, 7.511], [6.047, 0.08, 6.146], [4.663, 7.648, 12.323], [5.942, 1.275, 8.483], [5.349, 2.292, 13.261], [10.173, 9.781, 5.888], [5.64, 10.464, 9.353], [8.738, 3.546, 5.728], [8.838, 2.691, 15.92], [0.667, 8.96, 8.453], [4.666, 3.412, 12.239], [3.812, 7.252, 13.621], [9.659, 9.555, 12.21], [8.947, 5.344, 15.753], [1.779, 3.736, 21.83], [8.776, 3.73, 21.836], [0.027, -0.405, 21.538], [0.032, 6.32, 22.932], [6.833, 7.369, 19.188], [5.306, 8.675, 19.685], [7.03, 4.846, 21.551], [0.213, 1.735, 16.003], [7.03, -0.404, 21.545], [5.281, 5.176, 23.362], [0.011, 2.317, 21.347], [3.528, 1.067, 22.931], [6.868, 5.373, 14.259], [1.777, -0.073, 23.348], [8.015, 7.473, 13.693], [5.276, 2.364, 23.316], [3.114, 6.067, 17.416], [1.787, 7.62, 23.294], [3.546, 7.569, 21.343], [0.023, 1.068, 22.93], [7.502, 5.863, 17.879], [3.537, 6.322, 22.931], [10.366, 5.803, 17.991], [8.783, 7.617, 23.308], [6.812, 8.553, 17.541], [1.783, 5.18, 23.354], [1.77, 2.367, 23.297], [5.282, 8.982, 21.827], [0.213, 7.379, 19.302], [8.779, -0.078, 23.356], [3.531, -0.404, 21.536], [5.287, 7.618, 23.306], [6.874, 2.242, 19.254], [8.715, 9.608, 17.393], [5.282, 3.731, 21.839], [1.739, 8.737, 19.652], [3.532, 2.214, 19.354], [1.982, 3.574, 19.767], [5.228, 4.689, 17.558], [5.273, -0.078, 23.354], [0.304, 3.376, 17.407], [3.444, 3.383, 17.705], [7.026, 1.068, 22.938], [5.2, 0.992, 19.378], [8.778, 8.981, 21.829], [5.155, 1.0, 16.583], [8.785, 5.174, 23.36], [3.536, 2.318, 21.35], [0.372, 8.378, 17.536], [3.534, 4.844, 21.546], [1.756, -0.558, 17.797], [7.491, 0.659, 18.087], [5.322, 3.57, 19.607], [4.538, 4.062, 15.665], [8.769, 2.365, 23.314], [7.024, 2.315, 21.353], [1.78, 8.986, 21.823], [8.786, 8.381, 19.414], [0.028, 4.843, 21.545], [3.5, 7.388, 19.073], [1.838, 6.2, 19.582], [8.921, 4.192, 17.585], [8.528, 3.503, 19.477], [2.145, 0.531, 16.093], [8.096, -0.081, 15.604], [1.744, 4.672, 18.15], [5.156, 6.187, 19.073], [0.026, 7.567, 21.346], [7.034, 6.322, 22.938], [7.378, 6.689, 15.821], [7.036, 7.566, 21.348], [8.422, 3.943, 14.265], [5.186, 9.174, 12.6], [7.008, 1.554, 15.995], [1.758, 10.1, 12.252], [8.187, 4.992, 12.187], [3.72, 5.906, 15.162], [6.804, 3.314, 17.41], [3.553, 8.938, 17.695], [5.478, 6.373, 16.323], [1.742, -0.448, 14.182], [5.359, -0.463, 17.997], [2.262, 0.835, 18.994], [-0.176, 0.397, 17.468], [9.255, 9.298, 14.073], [10.34, 4.022, 13.702], [0.094, 6.895, 15.921], [0.009, 0.556, 14.429], [8.849, 8.065, 16.042], [0.638, 8.447, 14.613], [3.633, 2.182, 15.826]]}, "run_times": ["melt and quench of 2 cells with the learned potential PET-MAD, 64 runs (164 atoms): 2,433 to 5,319 s each on 4 vCPUs (AMD EPYC, Intel Xeon).", "r²SCAN relaxation, 126 runs (164 atoms): 102 to 1,076 s each on 16 vCPUs (AMD EPYC, Intel Xeon).", "HSE06 single point, 4 runs (164 atoms): 652 to 1,494 s each on 16 vCPUs (AMD EPYC, Intel Xeon)."]}